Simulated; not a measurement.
{"fragment": "H2", "formula": "H2", "covered_by": "Cl*, 10 in the cell, or 8.9 a nm²", "face": "Mo(110)", "about": "Part of a network of reactions for the thermal atomic layer deposition of Mo on itself. The slab was cut from the crystal at rev-vdW-DF2's lattice (a = 3.149 Å), and is 6.7 Å thick, with its lowest 50% of atoms held. In rev-vdW-DF2's tests of this slab with Cl, CO and an adatom, a finer k-mesh than the energies' moved an energy of adsorption by up to 0.03 eV (1.5%), a wider cell (where the site was the same) by 0.02 eV (0.8%), and more held layers by 0.02 eV (0.9%), where the percentages are of those energies' mean size. ", "method": "Plane-wave PAW DFT in our DFT code. rev-vdW-DF2 made the structures and vibrations, from starts that learned potentials proposed, and r²SCAN+rVV10, optB88-vdW and RPBE are single points on those structures. optB88-vdW is close kin to rev-vdW-DF2, so their agreement shows little. RPBE has no dispersion, so it binds large fragments too weakly, to the slab and to each other. A star marks what is adsorbed. Energies are electronic, with no zero-point energy unless they say so. PET-MAD ran with D3 dispersion. The slab is Mo64, with its lowest 32 atoms held, in a cell of 1.12 nm² by 25 Å, with a dipole correction. Its k-mesh is 2×2 shifted for structures and 3×3 for energies, which are extrapolated from a Gaussian smearing of 0.2 eV. Each energy had a search for lower electronic states. rev-vdW-DF2's also tested for a magnet, and the other methods have spin only where it found one. In a bond or a structure the slab's atoms are marked (s) and the layer's (l), and z is from the slab's highest atom under the layer alone. Atoms count as bonded within 1.22 times the sum of their covalent radii plus 0.1 Å, and hollows of different stacking aren't told apart. Wavenumbers are with the slab held still, so by the reduced mass the stretch of a bond to one of its atoms is too low, by up to about half where that atom is much the lighter. The layer is held still too, so the stretch of a heavy atom's bond to one of its light atoms can be several times too low. The layer's copies are spectators, and whatever the equation names is added to them. Every structure has that same count, which stay whole on the slab but are arranged anew, and its energy is taken against the layer alone, as its own search arranged it, which needn't be the lowest way. What is added can squeeze the spectators into the rest of a small cell, which can cost more than on a wide face at this coverage. Only a metal atom that is added, bare or in a complex, may bond to spectators, and not if one of its ligands is their like. Any other bond to one counts as another species, and so as another step. Whether such a layer would form, or last at a process's temperature, isn't tested here.", "the_layer_alone_in_rev-vdW-DF2": {"copies_by_their_bonds": {"Cl to 3 Mo": 10}}, "known_errors": ["Against 9 binding energies of H, O and small molecules on Ru, Rh and Ir, derived from measurements, the mean absolute error was 0.33 eV (29% of the mean size) in rev-vdW-DF2, 0.49 (43%) in r²SCAN+rVV10, 0.33 (29%) in optB88-vdW and 0.29 (25%) in RPBE. In rev-vdW-DF2, all of them were too strong. RPBE's error is mostly that of NH₃ and two alkanes, which it binds too weakly or not at all. In rev-vdW-DF2, 7 differences between them of over 0.2 eV (0.61 on average) were 25% off, and 100% had the right sign. So rev-vdW-DF2 missed our pass mark (0.2 eV and 25%, with differences under 50% off and 85% right in sign). Trends between faces are barely tested. No measured case had a halogen, a precursor or a large ligand, or was on Mo or a compound.", "That check is of clean faces. Among spectators only two values were checked, water's binding among O on Ru and CO's barrier to burning among O on Rh (with 0.44 of a layer, against the measured 0.5), and the mean absolute error was 0.18 eV (20% of the mean size) in rev-vdW-DF2, 0.33 (37%) in r²SCAN+rVV10, 0.18 (21%) in optB88-vdW and 0.27 (30%) in RPBE. These are too few for a pass.", "A lower arrangement may exist. A fragment that is no step's reactant has seldom had such a start.", "Of 161 random states and tops on covered faces, a search twice as long from another seed found one lower by over 0.1 eV for 29 (18%), by 1.12 eV at most, and only a higher one for 25. It found one for 1 of the 2 that had none.", "In 14 random cases with no spin in the narrower cells, VASP's r²SCAN+rVV10 gave the saddles' heights over their two ends within 0.008 eV of this program's on average (1.0% of their mean size), and 0.04 eV at worst."], "search": "The learned potential PET-MAD relaxed 56 starts, and then 32 changes to the lowest. The starts brought the free molecule down onto the layer or into a hole in it, or took its poses from the clean face, so a lower form may lie behind a barrier. Some were set aside, as it left the surface (1 start); it broke up (1 start). Another learned potential relaxed the lowest again. DFT relaxed 5 of the proposed structures.", "reaction": "H2(g) → H2*", "its_energy_eV": {"covered": {"rev-vdW-DF2": -0.05, "r²SCAN+rVV10": -0.05, "optB88-vdW": -0.06, "RPBE": 0.05, "range": "0.11 eV, of values near zero (0.01 eV without RPBE)", "signs": "differ, but only by RPBE's"}, "clean": {"rev-vdW-DF2": -0.4, "r²SCAN+rVV10": -0.49, "optB88-vdW": -0.35, "RPBE": -0.21}}, "rise_from_the_clean_face_eV": {"rev-vdW-DF2": 0.35, "r²SCAN+rVV10": 0.44, "optB88-vdW": 0.29, "RPBE": 0.26, "range": "0.18 eV, 54% of their mean size (0.15 eV without RPBE)", "signs": "agree"}, "entrance": {"about": "A rough estimate of what it costs to get through the layer. PET-MAD pressed the molecule through the layer onto the slab and lifted it off in several ways, and DFT relaxed only the highest point of the lowest one or two, with the height of its centre held and springs that keep its bonds from stretching far, which can raise it. A point whose layer then moved by over 0.8 Å is passed over, so the easiest way in may be lower. It lay 2.2 Å from the slab. That is no saddle, it includes any rearranging of the layer, and the factor has no entropy.", "above_the_free_molecule_eV": {"rev-vdW-DF2": 0.5, "r²SCAN+rVV10": 0.43, "optB88-vdW": 0.53, "RPBE": 0.85, "range": "0.42 eV, 73% of their mean size (0.10 eV without RPBE)", "signs": "agree"}, "°C": [200, 300, 400], "log10_Boltzmann_factor": {"rev-vdW-DF2": [-5.3, -4.4, -3.7], "r²SCAN+rVV10": [-4.6, -3.8, -3.2], "optB88-vdW": [-5.6, -4.6, -3.9], "RPBE": [-9.1, -7.5, -6.4], "range": [4.5, 3.7, 3.2], "range_without_RPBE": [1.0, 0.8, 0.7]}}, "in_rev-vdW-DF2": {"bonded": "it lies clear of the slab", "bonded_on_the_clean_face": "H to 1 Mo (×2)", "bonds_to_the_slab_Å": "none, and the nearest contact is 4.54 Å", "own_bonds_Å": {"H1–H2": 0.75}, "bader_charge_e": -0.0, "bader_charges_e": {"H1": 0.0, "H2": -0.0}, "work_function_eV": {"the_layer_alone": 4.63, "with_it": 4.6}, "wavenumbers_cm-1": "57i 27 84 117 154 4282", "to_the_nearest_spectators_Å": ["H1–Cl(l) 3.27", "H1–Cl(l) 3.31", "H2–Cl(l) 3.35"], "structure_Å": "H1 0.00 0.00 3.95; H2 0.46 0.48 4.30; Cl(l) 0.19 -2.41 1.74; Cl(l) -2.38 -0.59 1.73; Cl(l) 1.83 2.11 1.71"}, "notes": ["H2* is bound differently on the clean face (H to 1 Mo (×2)), so the two faces' values are of unlike states."], "doubts": ["Some of these results are doubtful; see the notes after them."], "notes_on_the_results": {"doubts": ["On PET-MAD 17 of 40 starts of H2* on the clean face broke up, so it may split as it lands. Its state is only the lowest that stayed whole."]}, "run_times": ["a search for a fragment's layers with the learned potential PET-MAD (80 atoms): 1,005 s on 16 vCPUs (AMD EPYC).", "anneals by molecular dynamics, and relaxations with a learned potential, and not DFT (74 atoms): 76 s on one shared H100.", "relaxations with a learned potential, and not DFT, 2 runs (74 to 76 atoms): 2 s each on one shared H100.", "rev-vdW-DF2 relaxation of a slab in our DFT code, 10 runs (74 to 76 atoms): 40 to 464 s each on 16 vCPUs (AMD EPYC).", "rev-vdW-DF2 single point on a slab in our DFT code, with a search for lower electronic states, 6 runs (74 to 76 atoms): 24 to 572 s each on 16 vCPUs (AMD EPYC).", "a search for a fragment's poses with the learned potential PET-MAD (66 atoms): 113 s on 16 vCPUs (AMD EPYC).", "a search for a fragment's poses among spectators with the learned potential PET-MAD (76 atoms): 262 s on 16 vCPUs (AMD EPYC).", "r²SCAN+rVV10 single point on a slab in our DFT code, with a search for lower electronic states, 4 runs (74 to 76 atoms): 142 to 305 s each on 16 vCPUs (AMD EPYC).", "optB88-vdW single point on a slab in our DFT code, with a search for lower electronic states, 4 runs (74 to 76 atoms): 40 to 86 s each on 16 vCPUs (AMD EPYC).", "RPBE single point on a slab in our DFT code, with a search for lower electronic states, 4 runs (74 to 76 atoms): 28 to 61 s each on 16 vCPUs (AMD EPYC).", "rev-vdW-DF2 force constants of an adsorbate by finite differences in our DFT code (76 atoms): 391 s on 16 vCPUs (AMD EPYC).", "rev-vdW-DF2 relaxation with a molecule's height held in our DFT code, with the learned potential PET-MAD choosing the steps, 2 runs (76 atoms): 63 to 67 s each on 16 vCPUs (AMD EPYC)."]}